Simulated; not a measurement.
{"formula": "ZrTaNi6", "space_group": "P-6m2", "property": "optical response and colour of a metal", "method": {"name": "r²SCAN", "program": "dft", "known_error": "In our tests on 21 metals, its reflectance near 633 nm missed the measured one by 4 percentage points in the median, but by 19 to 28 in copper, TiN and AuAl₂, and in an earlier test by 38 in VN."}, "notes": ["The spectrum is that of independent particles, without local fields or spin–orbit coupling. The free electrons' damping isn't calculated, but taken as 0.1 eV. The transitions between bands are smeared by 0.1 eV, and their lifetimes, which would smooth peaks and dips, are left out.", "A reflectance is a flat surface's at normal incidence, and the colour is that of its mirror reflection in daylight. They and ε are means over polarisations. The film is free-standing and has that mean ε, and the sunlight is AM1.5G. The sphere is far smaller than the wavelength, and a value for a range is a mean over photon energy. The dip is the lowest clear local minimum from 390 to 750 nm, and its place is only rough.", "The lowest plasmon is taken as the first energy at which ε₁ rises through zero with an ε₂ under 2, or under 5 if that zero is sharp. The strongest peak of energy loss can lie far higher. Over 8 eV ε₁ often grazes zero, so the plasmon can be many eV wide, and another zero could have counted. Its energy hasn't been tested against measurement."], "values": {"unscreened_plasma_energy_of_free_electrons_eV": 3.09, "least_unscreened_plasma_energy_over_polarisations_eV": 2.6, "polarisation_of_plasmon_and_onset": "along c", "lowest_plasmon_eV": 10.53, "interband_onset_eV": null, "reflectance_percent": {"450 nm": 63, "550 nm": 60, "633 nm": 57, "650 nm": 57}, "permittivity_at_633_nm": {"ε1": 12, "ε2": 33}, "dip_in_reflectance": {"wavelength_nm": 630, "reflectance_percent": 57}, "interband_ε2": {"0.5 eV": 18, "0.75 eV": 25, "1 eV": 21, "1.25 eV": 35, "1.5 eV": 42, "2 eV": 33, "3 eV": 20, "5 eV": 8.7}, "colour_CIELAB": {"L*": 82, "a*": -2, "b*": -3, "C*": 3}, "sunlight_absorbed_by_an_opaque_piece_percent": 41, "daylight_through_a_10_nm_film_percent": 11, "width_of_hyperbolic_range_eV": 0.08, "absorption_of_a_small_sphere_in_water_um2_per_um3": {"400 to 700 nm": 8.9, "700 to 1350 nm": 2.4}, "mean_interband_ε2_from_800_to_2500_nm": 29}, "structure": {"cell": {"a": 5.167, "c": 4.278}, "sites": [["Zr", "1a", 0, 0, 0], ["Ta", "1d", "1/3", "2/3", 0.5], ["Ni", "3j", 0.5044, 0.4956, 0], ["Ni", "3k", 0.8238, 0.1762, 0.5]], "relaxed_in": "r²SCAN", "starting_structure": "a calculated one, made by putting other elements into a structure from the Materials Project or the Crystallography Open Database and relaxing it with the learned potential PET-OMat"}, "ground_state": {"method": "r²SCAN", "program": "dft", "energy_above_hull_meV_per_atom": 11, "magnetic_order": "none"}, "notes_on_the_results": {"notes": ["The free electrons' plasma energy is 3.09 eV (2.6 across c and 3.9 along c). The plasmon is given for light polarised along c, where the crystal conducts best. That polarisation's ε₁ first rises through zero at 0.72 eV, but with an ε₂ of 13 that is too damped to count as a plasmon. The lowest zero that is sharp, or has little loss, is the plasmon at 10.53 eV.", "Up to 8 eV, the mean ε₂ of the transitions between bands has local peaks of 43 at 1.4 eV and 38 at 2.4 eV. For light polarised along c, the ε₂ of the transitions between bands is already over 1 at 0.3 eV, the lowest energy that is looked at, so no onset is given. A clear window, in which it stays under 1 just above the plasmon, is looked for only where the plasmon lies under 5 eV.", "At 633 nm, depending on the polarisation, it reflects 60% across c and 51% along c, a contrast of 9 points.", "The absorption of a small sphere of it in water has no strong, clear peak between 0.5 and 5 eV, but rises to 61 μm² per μm³ by 5 eV. The sphere's plasmon needs ε₁ near −3.5 and a small ε₂.", "From 0.46 eV to 0.54 eV the crystal is hyperbolic: ε₁ is negative for one polarisation and positive for another, and in both larger in size than ε₂. The loss matters least at 0.48 eV, where ε is 25 + 22i across c and −39 + 35i along c. Its lower end is set by the positive ε₁, and just beyond it ε is 20 + 22i across c. Its upper end is set by the negative ε₁, and just beyond it ε is −25 + 25i along c."]}, "run_times": {"this_property": ["r²SCAN single point with independent-particle optics (8 atoms, 810 k-points, 141 bands, k·p interpolation between the k-points): 2.2 min on 4 vCPUs (AMD EPYC)."]}}